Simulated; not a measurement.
{"formula": "Ba2Au2P", "space_group": "C2/m", "property": "relaxed structure and formation energy", "method": {"name": "r²SCAN+rVV10", "program": "dft"}, "notes": ["A learned potential took the relaxation's first steps, and DFT finished it. No distortion of lower symmetry was looked for, except any that an order of spins or orbitals brings, so the crystal may be unstable against one.", "The values with spin–orbit coupling rest on a further run, with no atom moved. All the others leave it out.", "The hull is built from a list of measured and predicted phases of these elements, in the same method. Most of those were relaxed by a learned potential and then loosely by DFT, which in a few left the potential's cell as it was.", "In our tests the cohesive energies of 22 transition metals missed by 0.4 eV per atom on average, and a compound carries its elements' errors in proportion.", "The states at the Fermi level are averaged over about 0.1 eV.", "A label such as Ba1 counts that element's sites, in the structure's order.", "The formation energy is relative to bcc Ba, fcc Au and black P (measured enthalpies usually start from red P or else from white P, which lies higher).", "Our list of phases has no other structure of this formula, so none was compared."], "values": {"formation_energy_eV_per_atom": -0.894, "energy_above_hull_meV_per_atom": 87, "cohesive_energy_eV_per_atom": 4.02, "band_gap_eV": 0.0, "states_at_fermi_level_per_eV_per_atom": 0.47, "unenhanced_sommerfeld_coefficient_mJ_per_K2_per_mol_of_atoms": 1.1, "density_g_per_cm3": 7.99, "volume_Å3_per_atom": 29.09, "magnetic_order": "none", "formation_energy_with_spin_orbit_eV_per_atom": -0.888, "band_gap_with_spin_orbit_eV": 0.0, "states_at_fermi_level_with_spin_orbit_per_eV_per_atom": 0.47, "dimensions_of_bonding": 3, "is_polar": false, "nearest_neighbours_Å": {"Au–P": 2.49, "Au–Au": 2.82, "Ba–P": 3.26, "Ba–Au": 3.28}, "neighbours": {"Ba1": "7 Au at 3.38 to 3.63 Å and 4 P (2 at 3.40 and 2 at 3.41 Å)", "Ba2": "2 P at 3.26 Å and 6 Au at 3.28 to 3.41 Å", "Au1": "2 P at 2.49 Å (123° apart), 1 Au at 2.82 Å and 6 Ba at 3.28 to 3.43 Å", "Au2": "1 Au at 3.02 Å, 1 P at 3.30 Å and 7 Ba at 3.37 to 3.63 Å", "P": "3 Au (2 at 2.49 and 1 at 3.30 Å, the nearest two 123° apart) and 6 Ba (2 at 3.26, 2 at 3.40 and 2 at 3.41 Å)"}, "lowest_mixture_of_other_formulas": [{"formula": "BaAu2", "space_group": "P6/mmm", "share_of_atoms": 0.42, "formation_energy_eV_per_atom": -0.771, "structure_is_from": "the Materials Project"}, {"formula": "BaAuP", "space_group": "P6_3/mmc", "share_of_atoms": 0.3, "formation_energy_eV_per_atom": -1.039, "structure_is_from": "the Materials Project"}, {"formula": "Ba8AuP5", "space_group": "I-4", "share_of_atoms": 0.28, "formation_energy_eV_per_atom": -1.233, "structure_is_from": "Alexandria"}], "energy_above_that_mixture_meV_per_atom": 87}, "structure": {"cell": {"a": 11.936, "b": 4.374, "c": 12.591, "beta": 117.74}, "sites": [["Ba", "4i", 0.066, 0, 0.3645], ["Ba", "4i", 0.1983, 0, 0.1179], ["Au", "4i", 0.3727, 0, 0.41], ["Au", "4i", 0.4757, 0, 0.1073], ["P", "4i", 0.2338, 0, 0.6689]], "relaxed_in": "r²SCAN+rVV10", "before_relaxation": {"source": "a calculated one from the Alexandria database", "space_group": "C2/m", "cell": {"a": 12.156, "b": 4.426, "c": 12.895, "beta": 117.55}, "sites": [["Ba", "4i", 0.0679, 0, 0.366], ["Ba", "4i", 0.198, 0, 0.1206], ["Au", "4i", 0.3723, 0, 0.4096], ["Au", "4i", 0.4708, 0, 0.1031], ["P", "4i", 0.2291, 0, 0.6655]]}}, "notes_on_the_results": {"notes": ["Through its 4 P, Ba1 shares edges with 4 Ba, and corners with 12 Ba (Ba–P–Ba 80 to 138°). Through its 2 P, Ba2 shares an edge with 1 Ba, and corners with 8 Ba (Ba–P–Ba 84 to 136°). That count leaves out Au.", "No lower state came from starting with parallel spins."], "on_the_method": {"known_error": "On compounds with a large volume per atom in our tests, it missed measured formation enthalpies by 0.06 eV per atom and volumes by 1.7% on average. Its competing phases and elements may have used any of our builds. Put on one zero, their energies agreed within 0.13 meV per atom in nine of ten, but about one magnetic run in fifty ended in another state."}}, "run_times": {"relaxation_and_ground_state": ["The learned potential PET-MAD, first guess at the structure, which DFT may not use (10 atoms): 10 s on 4 vCPUs (AMD EPYC).", "r²SCAN+rVV10 single point (10 atoms, 36 k-points, spin-polarised): 19 s on 4 vCPUs (Intel Xeon).", "r²SCAN+rVV10 single point, 4 runs (10 atoms): from 5 s (135 k-points, light settings) to 17 s (400 k-points) on 16 vCPUs (AMD EPYC), summing to 42 s.", "r²SCAN+rVV10 relaxation (10 atoms, 135 k-points, 7 steps): 14 s on 16 vCPUs (AMD EPYC).", "r²SCAN+rVV10 single point with band energies (10 atoms, 180 k-points, bands at 253 k-points): 21 s on 16 vCPUs (AMD EPYC).", "r²SCAN+rVV10 single point with density of states (10 atoms, 100 k-points, 800-point k-mesh for the density of states): 20 s on 16 vCPUs (AMD EPYC).", "r²SCAN+rVV10+SOC single point with density of states (10 atoms, 100 k-points, 800-point k-mesh for the density of states): 63 s on 16 vCPUs (AMD EPYC).", "Together these used 45 vCPU-minutes."]}}